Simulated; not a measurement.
{"formula": "NaCa2YBr8", "space_group": "P2/m", "property": "refractive index and optical absorption", "method": {"name": "r²SCAN+rVV10 by independent particles, moved to HSE06's gap, without excitons, local fields, phonons or spin–orbit coupling", "program": "dft", "known_error": "In our tests on 54 crystals with direct gaps over 1.2 eV, it missed the refractive index measured below the gap by 3% on average, while Abbe numbers were about a quarter too high, and absorption near the edge was often only half the measured."}, "notes": ["The onsets rest on HSE06's gap, which is too narrow in such halides, and leave out excitons, which lower a real edge and so take back part of that error. In our tests on five, that gap lay from 1.5 eV under the measured edge of absorption to 0.3 above it.", "The remaining notes are on the crystal's structure and ground state.", "The gap of a halide in r²SCAN+rVV10 is typically 25 to 35% too narrow, by our tests."], "caution": "Some of these results are doubtful; see the notes after them.", "values": {"refractive_index_at_long_wavelengths": 1.79, "electronic_permittivity": 3.22, "refractive_index_at_589_nm": 1.83, "refractive_index_at_589_nm_by_polarisation": {"at 35° from c": 1.82, "at 35° from a": 1.83, "along b": 1.84}, "birefringence_at_long_wavelengths": 0.026, "birefringence_at_589_nm": 0.028, "abbe_number": 31, "onset_of_direct_absorption_at_1_per_μm_eV": 5.33, "onset_above_band_gap_eV": 0.11, "onset_of_direct_absorption_at_10_per_μm_eV": 5.53, "direct_absorption_at_589_nm_per_μm": 0, "efficiency_of_an_ideal_solar_cell_0.5_μm_thick_by_direct_absorption_percent": 0.0}, "structure": {"cell": {"a": 6.465, "b": 8.557, "c": 6.874, "beta": 90.21}, "sites": [["Na", "1a", 0, 0, 0], ["Ca", "2l", 0.5, 0.2421, 0.5], ["Y", "1b", 0, 0.5, 0], ["Br", "2m", 0.2566, 0, 0.3411], ["Br", "2n", 0.2509, 0.5, 0.3396], ["Br", "4o", 0.2427, 0.2637, 0.844]], "relaxed_in": "r²SCAN+rVV10", "starting_structure": "a calculated one from the Alexandria database"}, "ground_state": {"method": "r²SCAN+rVV10", "program": "dft", "energy_above_hull_meV_per_atom": 18, "magnetic_order": "none"}, "notes_on_the_results": {"notes": ["Every transition is moved up by 0.78 eV, which makes the least direct gap 5.24 eV, as in HSE06. That is also its band gap, to within 0.02 eV.", "The transition across r²SCAN+rVV10's least direct gap, at Γ, is weak: its Kane energy 2|p|²/m is 0.16 eV, as a mean over polarisations. The first transition at that point whose mean Kane energy is 1 eV or more lies 0.96 eV higher.", "The polarisations' onsets lie close together: their spread, from where one reaches 1 per μm to where all do, is 0.03 eV.", "Up to 12 eV, the mean ε₂, smoothed by 0.1 eV, has peaks of 2.3 at 5.9 eV and 4.6 at 8.8 eV.", "Spin–orbit coupling, which is left out, narrows the band gap by 0.09 eV, and may move the onsets by as much."]}, "run_times": {"this_property": ["HSE06 single point with band energies (12 atoms, 16 k-points, bands at 7 k-points): 9 s on 16 vCPUs (AMD EPYC).", "r²SCAN+rVV10 single point with independent-particle optics (12 atoms, 48 k-points, 24-point k-mesh for the optics, 130 bands, k·p interpolation between the k-points): 97 s on 4 vCPUs (Intel Xeon).", "r²SCAN+rVV10 single point with independent-particle optics (12 atoms, 48 k-points, 1 k-point for the optics, 47 empty bands): 43 s on 4 vCPUs (Intel Xeon).", "Together these used 12 vCPU-minutes."]}}